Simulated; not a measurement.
{"material": "amorphous Ta₆₁Si₃₉ oxide", "family": "amorphous high-κ oxides", "design": {"base": "Ta", "second": "Si", "second_percent": 39, "third": null, "third_percent": 0, "fourth": null, "fourth_percent": 0, "nitrogen": 0}, "nominal_atomic_percent": {"O": 69.74, "Si": 11.8, "Ta": 18.46}, "method": "One cell of this glass, which learned potentials quenched from the melt and DFT then relaxed. One cell's values scatter about the glass's. Springs kept the hot anions from pairing. So fast a quench leaves more disorder than a real glass has, and the composition may really crystallise or unmix. VASP then calculated the cells in r²SCAN+rVV10 at one k-point, without spin. A cell counts as relaxed if no force is over 0.15 eV/Å. A learned potential proposes how the ions follow a strain or a field, and directions in which it slides are pinned. That can leave one cell's modulus a fifth too high. The moduli are Voigt's averages, an upper bound. Neighbours are counted within 1.32 times the cation's usual distance to its three nearest anions, and their means are over the cations. The mean bond length averages each kind of bond's median. The formation energy is from the elements' crystals and molecules, whose runs had their own cutoff and k-meshes, with no correction. The electrons' responses are plain r²SCAN's. The spectrum is of independent electrons on a finer mesh, with the empty bands raised by HSE06's shift. Tauc's line is fitted where α is 30,000 to 200,000 per cm, and no gap is given where it ends well below the cells' lowest transitions. The index is at 633 nm, from ε∞ in a finite field, with that spectrum's dispersion.", "check_against_measurements": {"summary": "Against measurements on dense films and bulk glasses of oxides and oxynitrides, this method's mean error, and its root-mean-square error in a change, were: density 1% low and 5% (45 cases); Young's modulus 18% low and 21% (29 cases); index 1% high and 3% (34 cases); dielectric constant κ 3% low and 37% (76 cases); Tauc gap 13% low and 23% (31 cases, and 1 with no value). Over amorphous materials of all sorts, they were 1% high and 2% for 50 bond lengths, and 1% high and 13% for 53 coordination numbers. No formation energy or thermal conductivity was compared.", "properties": {"density": {"bar": "met", "least_change_taken_as_resolved": "12%"}, "Young's modulus": {"bar": "missed, with an error in a change of 21% (23% among films), against a bar of 11% and 64% for predicting no change", "least_change_taken_as_resolved": "26%"}, "refractive index": {"bar": "missed, with an error in a change of 4.1% among films, against a bar of 3.5% and 19% for predicting no change", "least_change_taken_as_resolved": "7%"}, "dielectric constant κ": {"bar": "missed, with an error in a change of 37% (45% among films), against a bar of 15% and 90% for predicting no change", "least_change_taken_as_resolved": "57%"}, "Tauc gap": {"bar": "missed, with an error in a change of 23%, against a bar of 9% and 39% for predicting no change", "least_change_taken_as_resolved": "26%"}, "mean bond length": {"bar": "missed, with an error in a change of 2.7% among films, against a bar of 2% and 22% for predicting no change", "least_change_taken_as_resolved": "4%"}, "mean coordination number": {"bar": "missed, with an error in a change of 13% (15% among films), against a bar of 10% and 69% for predicting no change", "least_change_taken_as_resolved": "17%"}}}, "atoms_in_the_cell": {"O": 67, "Si": 11, "Ta": 18}, "density_g_per_cm3": 5.625, "youngs_modulus_gpa": 70.016, "mean_coordination": 4.897, "mean_bond_length_angstrom": 1.834, "formation_energy_ev_per_atom": -3.004, "bulk_modulus_gpa": 42.965, "shear_modulus_gpa": 28.499, "failures": [], "structure_from_the_learned_potential": {"cubic_cell_side_angstrom": 11.11, "positions_angstrom": {"O": [[9.861, 6.655, 6.985], [9.608, 8.254, 4.759], [5.15, 4.414, 8.272], [6.41, 4.263, 1.919], [3.46, 10.778, 9.456], [5.138, 8.572, 5.162], [10.242, 1.565, 4.52], [7.647, 4.872, 7.981], [9.055, 10.422, 6.175], [0.075, 4.269, 2.946], [6.165, 10.97, 8.069], [0.777, 6.464, 4.949], [0.417, 7.215, 9.247], [5.89, 9.649, 2.839], [8.639, 0.784, 8.699], [6.704, 7.213, 3.331], [6.858, 4.436, 10.454], [9.044, 2.869, 7.157], [6.691, 2.453, 8.791], [4.787, 2.207, 1.52], [2.695, 5.204, 3.843], [2.055, 2.407, 1.934], [5.525, 4.963, 4.789], [3.474, 4.448, 1.086], [8.82, 5.046, 1.15], [0.58, 2.257, 9.732], [2.908, 4.226, 6.276], [0.918, 10.284, 9.003], [5.499, 0.12, 4.995], [10.564, 4.253, 5.664], [10.262, 4.316, 8.601], [4.911, 6.49, 6.519], [11.103, 8.825, 7.092], [9.033, 8.902, 8.541], [1.1, 5.486, 7.228], [10.229, 9.047, 11.055], [2.619, 7.477, 7.801], [10.046, 7.077, 2.474], [1.445, 2.815, 4.59], [4.26, 7.282, 2.078], [0.123, 5.08, 10.999], [10.843, 1.185, 7.493], [7.988, 5.505, 5.307], [6.419, 0.306, 10.396], [6.626, 6.572, 0.724], [7.747, 8.931, 0.961], [1.476, 10.992, 6.032], [1.343, 6.431, 1.638], [3.132, 2.277, 10.668], [9.061, 0.124, 0.487], [0.751, 8.776, 3.533], [9.695, 9.676, 2.504], [10.204, 2.042, 1.819], [1.109, 0.295, 3.294], [9.139, 2.511, 10.573], [2.568, 1.822, 8.115], [6.131, 2.325, 3.692], [3.619, 10.148, 7.032], [2.361, 8.413, 5.577], [5.178, 9.055, 0.081], [7.611, 1.481, 5.629], [3.53, 10.133, 3.769], [7.364, 7.853, 6.317], [7.513, 1.955, 1.509], [5.235, 2.573, 6.101], [2.187, 4.252, 9.29], [5.152, 8.542, 8.462]], "Si": [[2.138, 2.631, 9.47], [6.606, 4.053, 8.922], [9.128, 9.723, 0.992], [8.956, 1.69, 0.851], [3.361, 2.805, 1.069], [6.107, 1.605, 5.118], [6.217, 2.672, 2.143], [10.297, 8.423, 3.325], [5.096, 9.904, 4.193], [7.032, 0.89, 8.981], [7.219, 5.088, 0.78]], "Ta": [[6.425, 6.664, 5.026], [1.049, 7.329, 6.595], [10.735, 8.927, 9.256], [9.42, 1.177, 6.093], [10.625, 5.476, 1.679], [2.221, 11.1, 7.841], [9.046, 8.571, 6.552], [9.096, 4.922, 6.686], [9.954, 2.271, 8.84], [6.063, 8.198, 1.54], [1.293, 4.588, 5.221], [0.528, 2.078, 3.085], [3.013, 5.91, 2.183], [0.619, 5.285, 9.2], [5.169, 10.122, 9.597], [4.11, 8.235, 6.94], [4.707, 4.371, 6.416], [1.817, 10.045, 4.429]]}}, "structure_relaxed_by_dft": {"cubic_cell_side_angstrom": 11.104, "positions_angstrom": {"O": [[9.871, 6.661, 6.974], [9.603, 8.24, 4.771], [5.14, 4.404, 8.281], [6.409, 4.261, 1.935], [3.452, 10.805, 9.433], [5.126, 8.56, 5.152], [10.256, 1.569, 4.523], [7.64, 4.876, 7.986], [9.073, 10.419, 6.175], [0.078, 4.251, 2.959], [6.172, 10.962, 8.043], [0.756, 6.451, 4.942], [0.413, 7.196, 9.244], [5.899, 9.655, 2.836], [8.66, 0.777, 8.664], [6.701, 7.222, 3.317], [6.844, 4.425, 10.46], [9.028, 2.873, 7.165], [6.713, 2.45, 8.785], [4.787, 2.202, 1.527], [2.693, 5.209, 3.854], [2.057, 2.409, 1.929], [5.511, 4.966, 4.768], [3.476, 4.449, 1.092], [8.811, 5.037, 1.144], [0.598, 2.328, 9.73], [2.904, 4.211, 6.277], [0.91, 10.297, 9.015], [5.515, 0.11, 5.012], [10.555, 4.235, 5.668], [10.25, 4.331, 8.586], [4.911, 6.481, 6.516], [11.099, 8.829, 7.111], [9.021, 8.885, 8.548], [1.091, 5.464, 7.218], [10.224, 9.029, 11.061], [2.604, 7.442, 7.789], [10.037, 7.061, 2.478], [1.468, 2.802, 4.589], [4.26, 7.298, 2.085], [0.129, 5.06, 10.996], [10.872, 1.217, 7.496], [7.976, 5.497, 5.313], [6.438, 0.302, 10.378], [6.612, 6.57, 0.723], [7.732, 8.931, 0.944], [1.447, 10.979, 6.02], [1.338, 6.417, 1.644], [3.144, 2.284, 10.657], [9.062, 0.121, 0.484], [0.744, 8.76, 3.539], [9.669, 9.658, 2.511], [10.195, 2.046, 1.815], [1.107, 0.286, 3.279], [9.131, 2.508, 10.565], [2.574, 1.85, 8.092], [6.128, 2.313, 3.698], [3.586, 10.142, 7.018], [2.359, 8.396, 5.568], [5.154, 9.064, 0.078], [7.624, 1.485, 5.627], [3.537, 10.141, 3.761], [7.352, 7.844, 6.327], [7.509, 1.956, 1.509], [5.252, 2.579, 6.11], [2.239, 4.285, 9.276], [5.133, 8.545, 8.448]], "Si": [[2.166, 2.661, 9.453], [6.599, 4.048, 8.925], [9.12, 9.712, 0.991], [8.949, 1.685, 0.852], [3.366, 2.807, 1.067], [6.114, 1.601, 5.128], [6.214, 2.669, 2.152], [10.283, 8.408, 3.331], [5.095, 9.905, 4.191], [7.049, 0.88, 8.958], [7.208, 5.085, 0.787]], "Ta": [[6.412, 6.668, 5.017], [1.027, 7.313, 6.588], [10.735, 8.918, 9.258], [9.431, 1.178, 6.099], [10.621, 5.459, 1.682], [2.192, 0.014, 7.834], [9.036, 8.569, 6.568], [9.091, 4.918, 6.691], [9.958, 2.299, 8.841], [6.047, 8.201, 1.537], [1.295, 4.573, 5.219], [0.533, 2.071, 3.082], [3.017, 5.913, 2.189], [0.638, 5.274, 9.199], [5.161, 10.126, 9.581], [4.081, 8.235, 6.926], [4.708, 4.379, 6.417], [1.818, 10.034, 4.421]]}}, "run_times": ["melt and quench on the learned potential PET-MAD-S 1.6 (with VASP's single points, to correct its pressure), 6 runs (96 to 99 atoms): 4,635 to 9,447 s each on 4 vCPUs (AMD EPYC).", "r²SCAN+rVV10 relaxation in VASP, 6 runs (96 to 99 atoms): 277 to 2,237 s each on 16 vCPUs (AMD EPYC, Intel Xeon).", "r²SCAN response to a field in VASP, 4 runs (96 to 99 atoms): 1,302 to 2,199 s each on 16 vCPUs (AMD EPYC, Intel Xeon).", "r²SCAN+rVV10 force constants in VASP, 4 runs (96 to 99 atoms): 519 to 772 s each on 16 vCPUs (AMD EPYC, Intel Xeon).", "r²SCAN+rVV10 elastic constants in VASP, 6 runs (96 to 99 atoms): 860 to 1,251 s each on 16 vCPUs (AMD EPYC, Intel Xeon).", "HSE06 levels in VASP, 4 runs (96 to 99 atoms): 177 to 342 s each on 16 vCPUs (AMD EPYC, Intel Xeon).", "r²SCAN optical spectrum in VASP, 4 runs (96 to 99 atoms): 544 to 957 s each on 16 vCPUs (AMD EPYC, Intel Xeon).", "r²SCAN response to a field in VASP (again, by damped steps, as the Born charges had missed their sum rule), 2 runs (96 to 99 atoms): 2,467 to 2,967 s each on 16 vCPUs (Intel Xeon)."]}